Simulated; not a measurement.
{"material": "amorphous Si₅₁H₃₁N₁₈ at 1.898 g/cm³", "family": "covalent amorphous films", "design": {"base": "Si", "second": "N", "second_percent": 18, "third": "H", "third_percent": 31, "fourth": null, "fourth_percent": 0, "packing": 81}, "nominal_atomic_percent": {"H": 31.0, "N": 18.0, "Si": 51.0}, "method": "One cell of this glass, which learned potentials quenched from the melt and DFT then relaxed. One cell's values scatter about the glass's. Springs hindered gas molecules from forming while it was hot, and where there is Si they also hinder any O from bonding to C or H. The density is an input. So fast a quench leaves far more dangling bonds than a real film has, and the composition may really crystallise or unmix. VASP then calculated the cells in r²SCAN+rVV10 at one k-point, without spin. A cell counts as relaxed if no force is over 0.15 eV/Å. A learned potential proposes how the ions follow a strain or a field, and directions in which it slides are pinned. That can leave one cell's modulus a fifth too high. The moduli are Voigt's averages, an upper bound. Neighbours are counted within 0.4 Å of the sum of their covalent radii but not across four-membered rings, and their means are over the atoms other than hydrogen. The mean bond length averages each kind of bond's median, and leaves out bonds to hydrogen. The formation energy is from the elements' crystals and molecules, whose runs had their own cutoff and k-meshes, with no correction. The electrons' responses are plain r²SCAN's. The spectrum is of independent electrons on a finer mesh, with the empty bands raised by HSE06's shift. The index is at 633 nm, from ε∞ in a finite field, with that spectrum's dispersion. A defect's absorption can pull a cell's index below √ε∞.", "check_against_measurements": {"summary": "Against measurements on deposited films, at their measured densities, this method's mean error, and its root-mean-square error in a change, were: Young's modulus 15% high and 31% (9 cases, and 4 with no value); index 31% high and 76% (10 cases, and 7 with no value); dielectric constant κ 4% low and 23% (13 cases, and 1 with no value). Over amorphous materials of all sorts, they were 1% high and 2% for 50 bond lengths, and 1% high and 13% for 53 coordination numbers. The index did no better than predicting no change. No formation energy or thermal conductivity was compared.", "properties": {"Young's modulus": {"bar": "missed, with an error in a change of 31%, against a bar of 22% and 143% for predicting no change", "least_change_taken_as_resolved": "37%"}, "dielectric constant κ": {"bar": "missed, with an error in a change of 23%, against a bar of 15% and 40% for predicting no change", "least_change_taken_as_resolved": "27%"}, "mean bond length": {"bar": "missed, with an error in a change of 2.7% among films, against a bar of 2% and 22% for predicting no change", "least_change_taken_as_resolved": "4%"}, "mean coordination number": {"bar": "missed, with an error in a change of 13% (15% among films), against a bar of 10% and 69% for predicting no change", "least_change_taken_as_resolved": "17%"}}, "failed": {"refractive index": "an error in a change of 76%, against a bar of 3.5% and 18% for predicting no change"}}, "atoms_in_the_cell": {"H": 41, "N": 23, "Si": 67}, "density_g_per_cm3": 1.898, "youngs_modulus_gpa": 67.241, "mean_coordination": 3.711, "mean_bond_length_angstrom": 2.128, "formation_energy_ev_per_atom": -0.184, "pressure_gpa": -1.416, "static_dielectric_constant": 8.901, "refractive_index": 2.894, "bulk_modulus_gpa": 41.122, "shear_modulus_gpa": 27.39, "electronic_dielectric_constant": 6.797, "hse06_gap_between_levels_at_gamma_ev": 1.025, "failures": [], "structure_from_the_learned_potential": {"cubic_cell_side_angstrom": 12.524, "positions_angstrom": {"H": [[3.076, 5.734, 5.419], [8.408, 7.893, 10.752], [10.519, 3.604, 3.781], [0.456, 1.192, 7.307], [0.211, 3.666, 2.816], [11.762, 1.508, 3.264], [5.388, 3.251, 6.15], [11.784, 0.154, 5.576], [10.169, 2.734, 6.869], [7.982, 12.159, 4.725], [6.073, 1.188, 3.77], [2.39, 2.141, 4.932], [2.375, 5.285, 2.932], [10.004, 0.707, 4.283], [4.574, 3.308, 8.969], [5.01, 10.77, 6.811], [8.268, 2.033, 3.374], [4.96, 9.63, 8.832], [8.067, 1.173, 6.559], [12.427, 7.502, 2.079], [5.337, 5.427, 9.532], [2.296, 3.443, 5.928], [8.747, 11.744, 7.708], [11.392, 10.99, 7.262], [6.864, 4.458, 7.307], [10.984, 9.64, 11.284], [2.331, 6.655, 8.961], [1.329, 8.323, 10.068], [2.231, 10.814, 8.3], [6.43, 3.539, 3.783], [9.784, 7.27, 11.396], [9.332, 8.115, 8.001], [4.855, 5.83, 7.097], [7.554, 3.49, 6.161], [0.222, 2.484, 5.429], [3.539, 4.662, 9.773], [9.19, 11.607, 10.248], [7.881, 9.743, 9.566], [7.174, 6.861, 6.769], [1.804, 8.616, 7.345], [8.546, 9.97, 11.886]], "N": [[9.43, 6.004, 5.825], [7.728, 4.051, 6.982], [9.396, 7.754, 10.588], [11.604, 7.399, 9.085], [0.092, 3.491, 5.433], [11.876, 5.822, 4.081], [2.927, 2.787, 5.491], [10.213, 10.701, 4.899], [10.018, 8.646, 2.935], [1.294, 7.914, 4.228], [1.721, 5.82, 2.372], [0.026, 4.786, 10.785], [11.959, 9.529, 11.041], [1.513, 6.136, 8.678], [0.644, 3.598, 8.278], [0.908, 8.254, 7.043], [8.322, 8.532, 5.15], [0.54, 10.428, 5.335], [11.989, 5.832, 6.836], [9.194, 5.639, 8.719], [2.727, 4.453, 10.343], [11.23, 8.175, 5.42], [10.458, 3.664, 7.145]], "Si": [[0.449, 10.918, 11.102], [9.886, 7.22, 9.036], [5.624, 7.928, 11.506], [3.062, 0.337, 0.932], [0.004, 6.139, 11.949], [8.403, 4.783, 10.046], [0.383, 8.706, 5.493], [11.606, 11.239, 5.821], [1.223, 4.69, 9.536], [2.034, 5.879, 0.648], [12.46, 7.997, 10.481], [6.256, 5.662, 10.696], [1.747, 10.922, 0.538], [7.948, 6.875, 5.494], [3.39, 12.289, 3.26], [0.473, 1.879, 8.633], [3.954, 7.306, 0.526], [4.341, 2.197, 6.259], [11.911, 4.089, 3.952], [6.061, 11.788, 10.815], [7.148, 7.944, 0.988], [3.091, 4.098, 12.029], [2.262, 1.937, 12.035], [10.725, 5.836, 0.928], [11.755, 0.85, 1.927], [9.511, 4.42, 12.11], [4.819, 8.229, 4.675], [4.634, 9.994, 10.246], [0.238, 6.939, 7.892], [0.528, 6.752, 3.191], [0.026, 1.92, 0.035], [11.427, 0.199, 11.398], [9.824, 0.494, 0.619], [6.958, 9.9, 2.354], [7.546, 0.02, 7.345], [10.572, 9.844, 1.746], [4.948, 0.458, 4.832], [9.222, 4.852, 7.173], [3.271, 9.326, 1.392], [11.08, 6.454, 5.492], [9.298, 11.95, 4.069], [8.535, 2.288, 12.323], [2.677, 8.855, 3.635], [10.848, 1.753, 9.739], [4.444, 6.205, 5.722], [12.118, 4.117, 6.969], [5.423, 4.365, 0.048], [5.309, 0.105, 0.352], [0.064, 11.144, 2.114], [9.585, 7.792, 1.431], [8.41, 2.339, 9.939], [8.8, 11.343, 1.878], [5.69, 6.166, 1.694], [2.409, 11.146, 9.752], [6.387, 2.248, 0.728], [8.102, 10.698, 10.682], [6.864, 9.437, 4.667], [11.45, 3.505, 11.218], [6.043, 6.19, 4.045], [6.87, 2.354, 3.003], [6.529, 0.955, 9.221], [4.926, 10.912, 1.969], [1.531, 10.848, 3.937], [2.478, 1.041, 9.806], [6.131, 11.292, 5.965], [9.922, 9.011, 4.609], [4.417, 1.873, 8.615]]}}, "structure_relaxed_by_dft": {"cubic_cell_side_angstrom": 12.524, "positions_angstrom": {"H": [[3.085, 5.677, 5.225], [8.419, 7.876, 10.772], [10.57, 3.582, 3.806], [0.5, 1.164, 7.285], [0.268, 3.631, 2.797], [11.791, 1.459, 3.336], [5.604, 3.083, 6.131], [11.71, 0.164, 5.646], [10.261, 2.722, 6.782], [7.968, 12.148, 4.76], [6.126, 1.083, 3.763], [2.744, 3.035, 4.883], [2.458, 5.383, 2.933], [9.957, 0.734, 4.277], [4.656, 3.293, 9.024], [4.963, 10.827, 6.721], [7.331, 3.105, 3.823], [4.991, 9.633, 8.769], [8.1, 1.133, 6.588], [12.434, 7.519, 2.058], [5.298, 5.406, 9.469], [2.394, 3.371, 6.473], [8.747, 11.662, 7.71], [11.361, 10.898, 7.267], [6.913, 4.404, 7.267], [11.018, 9.604, 11.369], [2.373, 6.618, 8.857], [1.342, 8.342, 10.046], [2.249, 10.824, 8.274], [4.926, 3.133, 3.447], [9.769, 7.141, 11.381], [9.304, 8.128, 8.021], [4.744, 5.675, 7.034], [7.642, 3.313, 6.251], [0.598, 2.59, 5.395], [3.554, 4.639, 9.759], [9.214, 11.606, 10.26], [7.917, 9.699, 9.605], [7.15, 6.772, 6.703], [1.477, 8.939, 7.538], [8.611, 9.974, 11.927]], "N": [[9.454, 5.986, 5.804], [7.79, 3.989, 6.986], [9.396, 7.679, 10.598], [11.606, 7.392, 9.078], [0.195, 3.522, 5.409], [11.922, 5.812, 4.078], [2.938, 2.79, 5.845], [10.21, 10.704, 4.865], [10.008, 8.631, 2.912], [1.304, 7.929, 4.207], [1.753, 5.837, 2.359], [0.018, 4.767, 10.776], [11.964, 9.515, 11.01], [1.502, 6.136, 8.691], [0.682, 3.589, 8.263], [0.914, 8.265, 7.032], [8.324, 8.517, 5.14], [0.521, 10.44, 5.325], [12.017, 5.846, 6.815], [9.236, 5.615, 8.689], [2.74, 4.445, 10.336], [11.236, 8.174, 5.38], [10.527, 3.651, 7.09]], "Si": [[0.458, 10.9, 11.098], [9.891, 7.212, 9.025], [5.618, 7.883, 11.473], [3.056, 0.321, 0.892], [12.517, 6.133, 11.948], [8.424, 4.768, 10.02], [0.389, 8.71, 5.48], [11.575, 11.227, 5.835], [1.23, 4.687, 9.542], [2.035, 5.873, 0.629], [12.477, 7.974, 10.478], [6.25, 5.618, 10.612], [1.762, 10.897, 0.536], [7.97, 6.841, 5.458], [3.394, 12.284, 3.216], [0.471, 1.866, 8.604], [3.947, 7.287, 0.498], [4.446, 2.159, 6.338], [11.968, 4.075, 3.935], [6.081, 11.738, 10.819], [7.204, 7.93, 0.922], [3.099, 4.091, 12.021], [2.244, 1.934, 12.035], [10.767, 5.727, 1.028], [11.794, 0.847, 1.977], [9.501, 4.471, 12.1], [4.835, 8.166, 4.668], [4.645, 9.966, 10.189], [0.244, 6.95, 7.886], [0.539, 6.76, 3.169], [0.018, 1.945, 0.083], [11.483, 0.207, 11.414], [9.868, 0.504, 0.642], [6.989, 9.868, 2.314], [7.563, 12.491, 7.35], [10.579, 9.844, 1.738], [4.956, 0.439, 4.812], [9.27, 4.822, 7.147], [3.292, 9.303, 1.397], [11.101, 6.45, 5.467], [9.274, 11.957, 4.068], [8.58, 2.309, 12.363], [2.711, 8.854, 3.649], [10.865, 1.75, 9.757], [4.448, 6.1, 5.637], [12.185, 4.125, 6.932], [5.443, 4.344, 12.513], [5.308, 0.065, 0.33], [0.076, 11.128, 2.109], [9.655, 7.766, 1.384], [8.416, 2.322, 9.963], [8.808, 11.356, 1.883], [5.723, 6.168, 1.639], [2.405, 11.123, 9.742], [6.391, 2.203, 0.694], [8.144, 10.674, 10.708], [6.874, 9.405, 4.624], [11.434, 3.5, 11.247], [6.078, 6.169, 3.984], [6.216, 2.54, 3.016], [6.563, 0.905, 9.245], [4.956, 10.892, 1.956], [1.538, 10.857, 3.944], [2.475, 1.032, 9.808], [6.163, 11.267, 5.919], [9.923, 9.004, 4.582], [4.467, 1.856, 8.678]]}}, "run_times": ["melt and quenches on learned NEPs in LAMMPS, and an anneal on PET-MAD-S 1.6, 6 runs (126 to 131 atoms): 3,127 to 6,322 s each on 4 vCPUs (AMD EPYC, Intel Xeon).", "r²SCAN+rVV10 relaxation in VASP, 6 runs (126 to 131 atoms): 520 to 3,075 s each on 16 vCPUs (AMD EPYC).", "r²SCAN response to a field in VASP, 4 runs (126 to 131 atoms): 1,067 to 3,560 s each on 16 vCPUs (AMD EPYC, Intel Xeon).", "r²SCAN+rVV10 force constants in VASP, 3 runs (126 to 131 atoms): 859 to 1,040 s each on 16 vCPUs (AMD EPYC).", "r²SCAN+rVV10 elastic constants in VASP, 6 runs (126 to 131 atoms): 922 to 2,237 s each on 16 vCPUs (AMD EPYC, Intel Xeon).", "HSE06 levels in VASP, 4 runs (126 to 131 atoms): 145 to 156 s each on 16 vCPUs (AMD EPYC).", "r²SCAN optical spectrum in VASP, 4 runs (126 to 131 atoms): 473 to 676 s each on 16 vCPUs (AMD EPYC, Intel Xeon).", "r²SCAN+rVV10 force constants in VASP, with no result: 388 s on 16 vCPUs (Intel Xeon)."]}